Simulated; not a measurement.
{"material": "amorphous SiO₂/largely crystalline HfO₂ with an oxide layer of Be, at 10.9×10¹⁴ cations/cm²", "family": "thinner and thicker dipole layers between amorphous silica and largely crystalline hafnia", "design": {"dopant": "Be", "codopant": null, "share": 50, "cations": 12}, "added_cations_1e14_per_cm2": {"Be": 10.88}, "method": "Learned potentials made this structure. NEP89 quenched the two films, and PET-MAD relaxed them, and then, with every mass set to 25 u, melted the middle of the stack at 5000 K, held it at 3200 K for 4.5 ps, cooled it to 1400 K in 9 ps and then to 100 K, and relaxed it. r²SCAN at 500 eV (PAW, Γ point, dipole correction) then relaxed it for up to 12 steps, towards 0.12 eV/Å. Atoms tagged 0 stayed where the potentials put them, and those tagged 2 moved as one body. The undoped stacks' and crystalline oxides' values were calculated beforehand in the DFT code, with the same PAW files. A threshold shift is the vacuum step of a blank, which is the same stack with a layer of HfO₂, less this stack's. The blank's layer has as many cations as this one. What HSE06 adds to the blank is taken from a blank with eight. No cell was tested for whether bonds still join the silica to the hafnia.", "check_against_measurements": "At this dose the method failed its check. With La, Al and Y, mean shifts from the blank were 0.37 V off, where predicting no shift gives 0.29, though the three came out in the measured order. From the stack with no layer, which wasn't the check's zero, they were 0.20 V off. The measured values were interpolated or scaled from other doses, and the other elements and quantities are unchecked at this one. No measured shift was compared for Be.", "limits": "There is no silicon channel, gate metal or fixed charge, and the layer was put at the interface by hand. The potentials have no explicit long-range electrostatics. PET-MAD's energies favour large dipoles more than r²SCAN's do, so it probably exaggerates differences between layers. The slab's free faces can set its gap. The melt's height is fixed by an assumed volume for each oxide, which the added thickness mostly repeats.", "note": "This is one small glass. Its step scatters from glass to glass by 0.6 to 1.2 V, depending on the layer, so only the mean of many is a prediction. A state's shares are as the DFT code divides it among the atoms, and another division would give other shares.", "zero_of_the_shifts": "The blank only adds HfO₂ to HfO₂, which should shift nothing, yet its vacuum step lies 0.41 ± 0.05 V from that of the stack with no layer, for an unknown cause. So the zero of these shifts is unsure by about that much, and those from the blank were mostly more negative than the measured ones. This layer's mean shift is negative from the blank and positive from the stack with no layer, so the calculation doesn't show which way it moves a threshold.", "threshold_shift_of_all_cells_V": {"mean": -0.054, "standard_error": 0.084, "cells": 128, "mean_from_the_stack_with_no_layer": 0.356}, "r2SCAN": {"vacuum_step_hafnia_less_silica_eV": -2.346, "slab_gap_eV": 2.897, "highest_filled_state_shares": {"Si": 0.03, "O": 0.94, "Hf": 0.0, "Be": 0.03}, "lowest_empty_state_shares": {"Si": 0.0, "O": 0.4, "Hf": 0.6, "Be": 0.0}, "threshold_shift_V": 0.118, "largest_force_left_eV_per_angstrom": 0.382, "dopants": {"Be": {"effective_coordination_number": 3.2, "oxygen_bond_angstrom": 1.593, "share_of_its_oxygens_on_Si": 0.69, "share_of_its_oxygens_on_Hf": 0.31}}, "Si_O_Si_bridges": 39, "oxygens_on_one_Si": 18, "O_O_bonds": 0}, "structure_from_the_learned_potentials": {"cell_angstrom": [10.5, 10.5, 28.0], "elements": "Si O O O O O O Si O Si O O Si O Si Si O O O O O O O Si O Si Si Si O Si O O Si O Si O O O Si Si O O O O O O Si Si O O O O O O Si Si O O O O O Si Si O O O O Si O Si O Si O Hf Hf O Hf Hf Hf O O Hf Hf O O Hf Hf O Hf O O O O O O O Hf O Hf Hf O O O Hf O O O O O O Hf O O Hf O O O Hf O O O Hf O O O Hf O Hf O O O O O O O Hf Hf O Hf Hf O O O O Be Be O Be Be O Be O Be O Be Be O Be Be O O O O O Be O O Be", "tags": "000101010101000101100110101010011100000101101001111000110010110010111110122221212221221211212122211112212211221111111222222112211121212112212111111111111111111111111111", "positions_angstrom": [[4.192, 7.309, 6.195], [10.113, 2.678, 6.871], [5.676, 0.878, 5.073], [4.366, 4.52, 12.05], [7.445, 2.252, 6.579], [0.285, 5.989, 15.054], [2.158, 2.069, 6.35], [5.688, 8.848, 11.666], [2.629, 6.923, 5.968], [1.996, 1.331, 12.213], [1.363, 6.406, 8.296], [2.366, 5.643, 10.601], [7.486, 5.762, 8.53], [6.693, 7.176, 8.416], [5.198, 10.013, 5.892], [8.807, 0.244, 9.692], [8.448, 8.192, 6.329], [7.528, 4.983, 9.948], [8.561, 6.244, 12.484], [10.499, 6.681, 5.928], [5.989, 3.708, 5.205], [3.795, 3.332, 10.073], [1.247, 8.082, 10.374], [3.377, 1.341, 7.145], [9.95, 8.611, 12.204], [1.363, 6.176, 6.668], [0.524, 9.294, 11.248], [5.959, 2.256, 5.955], [6.969, 1.231, 13.432], [1.162, 3.162, 7.031], [6.44, 9.789, 6.913], [8.849, 3.628, 11.593], [1.175, 6.528, 9.92], [10.296, 10.321, 10.169], [8.837, 1.728, 7.176], [5.156, 6.067, 5.836], [8.263, 9.516, 8.732], [6.666, 4.734, 7.575], [5.213, 7.354, 9.033], [0.975, 4.729, 14.313], [4.788, 8.552, 5.289], [3.525, 1.935, 12.679], [4.774, 5.888, 9.674], [4.737, 2.256, 7.055], [8.001, 0.676, 11.021], [1.644, 3.34, 8.587], [6.424, 5.077, 5.981], [6.681, 1.095, 11.852], [0.869, 2.081, 13.074], [7.237, 8.485, 11.844], [2.443, 4.921, 13.854], [8.926, 6.031, 7.846], [8.643, 1.626, 8.783], [3.774, 10.405, 6.561], [8.124, 1.285, 14.567], [9.508, 5.151, 11.77], [4.245, 7.67, 7.793], [7.83, 5.786, 5.481], [5.153, 8.477, 10.143], [1.404, 4.589, 6.345], [0.005, 4.499, 12.972], [9.826, 7.22, 15.403], [8.938, 6.659, 6.336], [8.978, 0.225, 6.564], [1.671, 10.231, 12.043], [2.813, 1.052, 8.643], [10.338, 5.795, 10.54], [2.525, 2.398, 9.521], [1.693, 1.982, 10.779], [3.82, 4.986, 10.587], [4.73, 8.175, 12.72], [8.029, 9.513, 7.121], [6.121, 9.728, 17.282], [9.484, 1.606, 22.5], [4.236, 9.439, 21.399], [0.738, 8.0, 22.924], [5.985, 1.604, 22.501], [0.915, 3.387, 17.45], [9.484, 6.855, 22.499], [4.187, 10.102, 19.127], [2.486, 8.323, 21.107], [7.734, 9.442, 21.402], [2.486, 6.852, 22.496], [4.233, 4.54, 19.247], [0.732, 5.56, 22.866], [0.735, 4.189, 21.398], [9.454, 5.691, 18.78], [7.73, 5.562, 22.872], [2.366, 0.577, 18.815], [0.794, 9.713, 19.264], [7.736, 2.754, 22.926], [9.439, 9.611, 17.427], [5.986, 3.075, 21.111], [2.343, 10.038, 17.089], [7.736, 8.004, 22.927], [4.234, 8.001, 22.925], [7.734, 4.192, 21.4], [5.87, 4.525, 17.098], [7.696, 8.363, 17.582], [6.065, 0.52, 18.772], [7.689, 9.65, 19.292], [2.485, 3.072, 21.105], [4.233, 2.751, 22.925], [4.371, 8.431, 17.179], [7.73, 0.313, 22.875], [9.473, 0.353, 20.915], [4.303, 8.381, 15.336], [9.495, 7.068, 17.053], [0.738, 2.751, 22.924], [2.481, 0.348, 20.914], [2.61, 5.924, 18.778], [0.655, 6.929, 18.959], [4.299, 7.081, 18.974], [4.148, 3.278, 16.791], [5.488, 2.132, 17.806], [0.263, 8.563, 15.485], [7.872, 1.698, 18.672], [0.736, 9.439, 21.398], [9.484, 8.327, 21.111], [5.98, 0.352, 20.915], [0.732, 0.31, 22.868], [4.235, 4.19, 21.398], [2.482, 5.598, 20.913], [4.687, 3.576, 14.751], [8.781, 10.359, 14.859], [5.985, 6.852, 22.5], [5.979, 5.601, 20.913], [5.902, 5.806, 18.76], [0.771, 0.712, 15.36], [0.779, 4.43, 19.21], [4.236, 0.31, 22.87], [9.422, 4.134, 17.384], [5.986, 8.325, 21.111], [3.324, 1.669, 15.514], [9.473, 5.602, 20.914], [7.475, 3.264, 17.353], [9.414, 0.454, 18.858], [9.485, 3.076, 21.111], [2.485, 1.603, 22.498], [0.794, 8.434, 17.575], [4.235, 5.559, 22.869], [2.5, 7.439, 17.324], [7.634, 4.442, 19.222], [2.552, 4.651, 17.141], [0.338, 2.004, 14.567], [7.91, 6.04, 13.986], [6.067, 7.209, 17.196], [3.936, 5.004, 13.615], [7.429, 3.724, 10.838], [4.897, 6.01, 14.272], [3.877, 2.318, 14.232], [7.818, 6.958, 18.999], [9.868, 2.945, 12.77], [0.411, 1.655, 18.392], [10.21, 10.057, 15.225], [5.83, 4.88, 14.746], [0.784, 3.43, 15.343], [8.566, 7.928, 12.244], [4.67, 7.542, 14.092], [9.298, 2.29, 14.057], [7.315, 4.851, 14.635], [7.545, 1.976, 15.911], [8.405, 7.347, 14.727], [6.195, 2.625, 11.337], [4.593, 2.962, 11.668], [5.524, 0.013, 11.619], [2.724, 2.302, 17.973], [2.229, 0.602, 15.863]]}, "structure_after_r2SCAN": {"cell_angstrom": [10.5, 10.5, 28.0], "elements": "Si O O O O O O Si O Si O O Si O Si Si O O O O O O O Si O Si Si Si O Si O O Si O Si O O O Si Si O O O O O O Si Si O O O O O O Si Si O O O O O Si Si O O O O Si O Si O Si O Hf Hf O Hf Hf Hf O O Hf Hf O O Hf Hf O Hf O O O O O O O Hf O Hf Hf O O O Hf O O O O O O Hf O O Hf O O O Hf O O O Hf O O O Hf O Hf O O O O O O O Hf Hf O Hf Hf O O O O Be Be O Be Be O Be O Be O Be Be O Be Be O O O O O Be O O Be", "tags": "000101010101000101100110101010011100000101101001111000110010110010111110122221212221221211212122211112212211221111111222222112211121212112212111111111111111111111111111", "positions_angstrom": [[4.192, 7.309, 6.195], [10.113, 2.678, 6.871], [5.676, 0.878, 5.073], [4.336, 4.584, 12.044], [7.445, 2.252, 6.579], [0.125, 6.199, 14.866], [2.158, 2.069, 6.35], [5.619, 8.902, 11.629], [2.629, 6.923, 5.968], [1.921, 1.347, 12.173], [1.363, 6.406, 8.296], [2.286, 5.667, 10.613], [7.486, 5.762, 8.53], [6.693, 7.176, 8.416], [5.198, 10.013, 5.892], [8.767, 0.246, 9.698], [8.448, 8.192, 6.329], [7.533, 5.008, 9.953], [8.35, 6.09, 12.447], [10.499, 6.681, 5.928], [5.989, 3.708, 5.205], [3.73, 3.372, 10.096], [1.182, 8.104, 10.408], [3.377, 1.341, 7.145], [9.882, 8.58, 12.288], [1.363, 6.176, 6.668], [0.436, 9.278, 11.311], [5.959, 2.256, 5.955], [6.804, 1.434, 13.332], [1.162, 3.162, 7.031], [6.44, 9.789, 6.913], [8.855, 3.595, 11.45], [1.116, 6.563, 9.905], [10.224, 10.315, 10.244], [8.837, 1.728, 7.176], [5.156, 6.067, 5.836], [8.263, 9.516, 8.732], [6.666, 4.734, 7.575], [5.213, 7.354, 9.033], [0.912, 4.968, 14.134], [4.788, 8.552, 5.289], [3.444, 1.981, 12.605], [4.729, 5.915, 9.684], [4.737, 2.256, 7.055], [7.924, 0.696, 11.0], [1.644, 3.34, 8.587], [6.424, 5.077, 5.981], [6.583, 1.159, 11.757], [0.804, 2.193, 12.967], [7.141, 8.546, 11.947], [2.41, 5.215, 13.799], [8.926, 6.031, 7.846], [8.643, 1.626, 8.783], [3.774, 10.405, 6.561], [8.002, 1.485, 14.409], [9.382, 5.172, 11.627], [4.245, 7.67, 7.793], [7.83, 5.786, 5.481], [5.192, 8.525, 10.088], [1.404, 4.589, 6.345], [-0.008, 4.618, 12.796], [9.689, 7.467, 15.149], [8.938, 6.659, 6.336], [8.978, 0.225, 6.564], [1.564, 10.249, 12.116], [2.813, 1.052, 8.643], [10.226, 5.884, 10.452], [2.51, 2.393, 9.511], [1.63, 1.917, 10.71], [3.752, 5.043, 10.599], [4.559, 8.239, 12.585], [8.029, 9.513, 7.121], [5.863, 10.153, 17.057], [9.235, 2.098, 22.248], [3.987, 9.931, 21.147], [0.488, 8.492, 22.671], [5.736, 2.096, 22.248], [0.682, 3.778, 17.256], [9.235, 7.347, 22.247], [3.976, 10.569, 18.931], [2.237, 8.815, 20.854], [7.484, 9.934, 21.15], [2.236, 7.344, 22.244], [4.004, 4.986, 19.013], [0.482, 6.052, 22.613], [0.486, 4.681, 21.145], [9.188, 6.108, 18.515], [7.481, 6.054, 22.62], [2.14, 0.96, 18.589], [0.558, 10.132, 19.03], [7.487, 3.246, 22.674], [9.215, 9.971, 17.213], [5.736, 3.567, 20.859], [2.194, 10.329, 16.913], [7.487, 8.496, 22.674], [3.985, 8.492, 22.673], [7.484, 4.684, 21.148], [5.483, 5.007, 16.74], [7.451, 8.81, 17.369], [5.858, 1.011, 18.498], [7.439, 10.122, 19.047], [2.236, 3.564, 20.853], [3.984, 3.243, 22.672], [4.112, 8.838, 16.955], [7.481, 0.805, 22.623], [9.224, 0.845, 20.663], [4.043, 8.651, 15.126], [9.2, 7.398, 16.759], [0.488, 3.243, 22.672], [2.231, 0.84, 20.662], [2.36, 6.327, 18.525], [0.372, 7.357, 18.719], [4.061, 7.518, 18.716], [3.856, 3.606, 16.548], [5.316, 2.608, 17.488], [0.101, 8.815, 15.262], [7.664, 2.16, 18.373], [0.486, 9.931, 21.146], [9.234, 8.819, 20.859], [5.731, 0.844, 20.662], [0.482, 0.802, 22.615], [3.986, 4.682, 21.146], [2.232, 6.09, 20.661], [4.485, 3.751, 14.585], [8.602, 10.522, 14.646], [5.736, 7.344, 22.247], [5.73, 6.093, 20.661], [5.658, 6.244, 18.5], [0.58, 0.916, 15.223], [0.535, 4.877, 18.986], [3.986, 0.801, 22.618], [9.232, 4.522, 17.152], [5.737, 8.817, 20.859], [3.124, 1.87, 15.381], [9.223, 6.094, 20.662], [7.278, 3.779, 16.862], [9.151, 0.9, 18.592], [9.235, 3.568, 20.859], [2.236, 2.095, 22.245], [0.562, 8.823, 17.362], [3.985, 6.05, 22.617], [2.246, 7.793, 17.096], [7.351, 4.905, 18.869], [2.305, 5.031, 16.93], [0.225, 2.22, 14.441], [7.838, 6.037, 13.941], [5.865, 7.621, 16.949], [3.972, 5.077, 13.637], [7.398, 3.698, 10.751], [4.882, 6.222, 14.269], [3.749, 2.442, 14.105], [7.592, 7.427, 18.788], [9.869, 3.02, 12.606], [0.195, 2.033, 18.13], [10.046, 10.281, 14.981], [5.75, 5.361, 15.153], [0.678, 3.663, 15.168], [8.431, 8.004, 12.528], [4.485, 7.706, 13.983], [9.196, 2.471, 13.906], [7.298, 5.058, 15.033], [7.477, 2.192, 15.764], [8.32, 7.526, 14.327], [6.137, 2.677, 11.198], [4.542, 3.034, 11.598], [5.437, 0.067, 11.562], [2.504, 2.699, 17.815], [2.041, 0.822, 15.675]]}, "run_times": ["melt and quench of 2 cells with the learned potential PET-MAD, 64 runs (168 atoms): 2,757 to 4,748 s each on 4 vCPUs (AMD EPYC, Intel Xeon).", "r²SCAN relaxation, 128 runs (168 atoms): 110 to 756 s each on 16 vCPUs (AMD EPYC, Intel Xeon).", "HSE06 single point, 4 runs (168 atoms): 396 to 638 s each on 16 vCPUs (AMD EPYC, Intel Xeon)."]}